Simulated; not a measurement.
{"formula": "Y2Si2O7", "space_group": "Pnma", "property": "Seebeck coefficient against doping and temperature", "of": {"carriers": "electrons"}, "method": {"name": "Boltzmann equation at a constant relaxation time, on HSE06's bands with spin–orbit coupling, as our own script fitted them to its levels and r²SCAN's", "program": "The DFT code and BoltzTraP2 26.3.1", "known_error": "In our only tests with gaps over 1 eV in r²SCAN, on three oxides and TiCoSb, whose gaps reach 2.2 eV, it fell short of all 14 measured coefficients, typically by a third. Our checks add no k-points between the lines that a note describes, so a value can occasionally be off by several times what they show, above all where many bands cross near an edge, as in a supercell."}, "notes": ["Each mass is that of one parabolic band with as many electrons and the same conductivity or Seebeck coefficient.", "The values without an axis are for grains of all orientations side by side.", "While one sign of carrier conducts, the coefficient depends on how the relaxation time changes with energy, and not on its length. The second set of values has scattering in proportion to the density of states, which in doped crystals missed measurements by more, nearly always falling short, and sometimes had the wrong sign.", "The highest power factor is sought among the dopings of 10¹⁷ to 10²¹ per cm³ that give the coefficient the carriers' own sign, and leave the Fermi level within 0.5 eV of the gap.", "Doping only moves the Fermi level in the static crystal's bands, which is crude at 10²¹ per cm³. Phonon drag and polarons are left out, and whether the crystal can be so doped or so heated isn't calculated.", "The remaining notes are on the crystal's structure and ground state.", "The gap in r²SCAN is typically 20 to 30% too narrow, by our tests."], "caution": "Some of these results are doubtful; see the notes after them.", "structure": {"cell": {"a": 13.68, "b": 8.154, "c": 5.032}, "sites": [["Y", "8d", 0.1255, 0.0096, 0.1605], ["Si", "4c", 0.1812, 0.25, 0.6222], ["Si", "4c", 0.4595, 0.25, 0.1246], ["O", "4c", 0.0797, 0.25, 0.4391], ["O", "4c", 0.1552, 0.25, 0.9336], ["O", "4c", 0.3995, 0.25, 0.8482], ["O", "8d", 0.0476, 0.5812, 0.7913], ["O", "8d", 0.2328, 0.0858, 0.5115]], "relaxed_in": "r²SCAN", "starting_structure": "a calculated one from the Materials Project"}, "values": {"net_doping_per_cm3": [1e+18, 1e+19, 1e+20, 1e+21], "seebeck_coefficient_microvolt_per_K": {"300 K": [-396, -206, -64, null], "600 K": [-486, -291, -121, null], "900 K": [-542, -346, -164, -42]}, "seebeck_coefficient_with_scattering_by_density_of_states_microvolt_per_K": {"300 K": [-352, -165, -37, null], "600 K": [-437, -243, -81, null], "900 K": [-490, -294, -117, 25]}, "seebeck_coefficient_by_axis_microvolt_per_K": {"a": {"300 K": [-396, -205, -64, null], "600 K": [-486, -291, -122, null], "900 K": [-544, -347, -167, -43]}, "b": {"300 K": [-396, -206, -64, null], "600 K": [-487, -291, -122, null], "900 K": [-545, -348, -168, -54]}, "c": {"300 K": [-396, -205, -64, null], "600 K": [-485, -290, -119, null], "900 K": [-538, -342, -158, -22]}}, "conductivity_over_relaxation_time_1e18_per_ohm_m_s": {"300 K": [0.059, 0.59, 5.5, null], "600 K": [0.057, 0.57, 5.4, null], "900 K": [0.053, 0.53, 5.0, 25]}, "conductivity_over_relaxation_time_by_axis_1e18_per_ohm_m_s": {"a": {"300 K": [0.057, 0.56, 5.3, null], "600 K": [0.054, 0.54, 5.2, null], "900 K": [0.051, 0.51, 4.8, 25]}, "b": {"300 K": [0.063, 0.62, 5.8, null], "600 K": [0.061, 0.6, 5.7, null], "900 K": [0.057, 0.57, 5.4, 29]}, "c": {"300 K": [0.058, 0.58, 5.4, null], "600 K": [0.056, 0.55, 5.2, null], "900 K": [0.052, 0.51, 4.8, 20]}}, "fermi_level_above_the_conduction_band_bottom_eV": {"300 K": [-0.05, 0.02, 0.16, null], "600 K": [-0.16, -0.04, 0.14, null], "900 K": [-0.3, -0.11, 0.11, 0.46]}, "conductivity_mass_in_electron_masses": {"300 K": [0.48, 0.48, 0.51, null], "600 K": [0.5, 0.5, 0.52, null], "900 K": [0.53, 0.53, 0.56, 1.1]}, "seebeck_mass_in_electron_masses": {"300 K": [0.47, 0.47, 0.47, null], "600 K": [0.47, 0.47, 0.49, null], "900 K": [0.49, 0.49, 0.5, 0.47]}, "highest_power_factor_over_relaxation_time_1e10_W_per_m_K2_s": {"300 K": 2.8, "600 K": 7.9, "900 K": 14}, "doping_at_that_power_factor_per_cm3": {"300 K": 3e+19, "600 K": 9e+19, "900 K": 1e+20}, "seebeck_coefficient_at_that_power_factor_microvolt_per_K": {"300 K": -138, "600 K": -125, "900 K": -142}, "gap_of_these_bands_eV": 7.02}, "ground_state": {"method": "r²SCAN", "program": "dft", "energy_above_hull_meV_per_atom": 5, "magnetic_order": "none"}, "notes_on_the_results": {"notes": ["The bands are r²SCAN's, corrected by a fit to HSE06's own levels at 35 k-points. Near the edges the fit misses a point that is left out of it by about 3 meV, on average.", "The bands have a gap of 7.02 eV, against a gap of 5.95 eV in r²SCAN with spin–orbit coupling.", "The sums count the calculated bands' states within 1.2 eV of the band edges, with BoltzTraP2's limit on the Fermi function's argument (fd._FD_XMAX) set to 60. For the second set, our script finds the mean squared velocity at each energy in bins of 0.005 meV, on up to eight randomly shifted k-meshes.", "BoltzTraP2 interpolated the bands from 306 k-points that symmetry leaves distinct, and misses further points near the edges by about 1 meV. The crystal's lattice planes lie up to 13.7 Å apart, so each k-point near a band edge was put on a line of 16 across the zone, at right angles to those planes. As a check, the sums were repeated with lines of half as many, and with a Fourier series that is smoother from one line to the next, each time with other random shifts. That changes the given tables of Seebeck coefficients and conductivities by 5% or less, with a coefficient's size taken as at least 86 μV/K and at most 500.", "A null Seebeck coefficient at one doping is where the Fermi level would lie over 0.5 eV beyond the gap, which wasn't calculated.", "The remaining notes are on the crystal's structure and ground state.", "The crystal lies 5 meV per atom above another structure of this formula, a measured one (COD 2013549) in space group C2/m."]}, "run_times": {"this_property": ["r²SCAN+SOC single point with band energies, 5 runs (44 atoms, 24 k-points): from 23 s (bands at 5 k-points) to 1.9 min (bands at 50 k-points) on 16 vCPUs (AMD EPYC), summing to 4.8 min.", "Gaussian-process model of a hybrid's correction to the bands, 3 runs: 1 to 2 s each on 4 vCPUs (Intel Xeon), summing to 5 s.", "HSE06+SOC single point with band energies, 5 runs (44 atoms, 8 k-points, bands at 6 k-points, light settings): 2.0 to 2.4 min each on 32 vCPUs (AMD EPYC), summing to 11 min.", "r²SCAN+SOC single point with band energies, 5 runs (44 atoms, 24 k-points): from 3.0 min (bands at 48 k-points) to 10 min (bands at 47 k-points) on 16 vCPUs (Intel Xeon), summing to 27 min.", "BoltzTraP2, band interpolation and Boltzmann transport, 3 runs (44 atoms, 34 bands): from 40 s (165 irreducible k-points) to 57 s (306 irreducible k-points) on 4 vCPUs (AMD EPYC), summing to 2.5 min.", "Together these used 15 vCPU-hours."]}}